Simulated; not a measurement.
{"reaction": "MgCp(NEtMe) → MgCp + NEtMe", "what": "Loss of NEtMe from (cyclopentadienyl)(ethylmethylamido)magnesium as a radical, in the gas", "ligands": {"Cp": "cyclopentadienyl", "NEtMe": "ethylmethylamido"}, "about": "Each species is calculated as one uncharged molecule in vacuum, in its lowest form found, whatever its form in a real solid, liquid or vapour. Molecules are chosen to fill series, and some have never been made.", "series": ["Loss of X from MgCpX as a radical, in the gas", "Loss of NEtMe from Mg(NEtMe)Z as a radical, in the gas"], "method": {"program": "The DFT code, in Gaussian basis sets, with all electrons and scalar relativity (X2C).", "structures": "Shapes, conformers and spins were searched with the learned potential OrbMol-v2. The lowest few of each spin were then relaxed in PBE0-D3(BJ), which also gave the harmonic vibrations. That used x2c-TZVPPall on C and H, and the energies' basis on other atoms.", "energies": "Single points on those structures, each with a search for lower electronic states, in x2c-TZVPPall (quadruple zeta from K on) with added diffuse functions, and with no counterpoise correction. Open shells are unrestricted, and so is a singlet where that lowers it. Each species has the spin that is lowest in ωB97M-V, which is the main method. ωB97M(2) is a double hybrid.", "CCSD(T)": "On restricted Hartree–Fock orbitals, in x2c-TZVPPall, plus MP2's change on going to x2c-QZVPPall with added diffuse functions. Hf to Hg instead have cc-pwCVTZ-PP and cc-pwCVQZ-PP, with core potentials. The valence is correlated, with any shells just under it, and the rest is frozen. It isn't extrapolated to a complete basis.", "thermal_terms": "An ideal gas at 1 bar, of rigid rotors with PBE0-D3(BJ)'s unscaled harmonic vibrations. The entropy of modes under about 100 cm⁻¹ is damped by Grimme's formula. Only one conformer counts, so entropies and free energies of floppy molecules are rough. All the methods share these terms, and the spin–orbit shift.", "charges_and_bond_orders": "Intrinsic charges and spin populations come from the DFT code's own form of intrinsic atomic orbitals, and bond orders are Wiberg–Mayer indices in similar orbitals.", "spin_orbit_coupling": "Only degenerate radicals' first-order lowering is counted, from their PBE0 orbitals, or for a free atom from the DFT code's built-in PBE atom."}, "check_against_measurements": "This reaction counts as unchecked, as the check had too few cases like it. On 36 measured main-group bond enthalpies (nearly all to H, halogens or alkyls, and none of them to Ga or In), ωB97M-V is off by a mean of 10 kJ/mol (3.1%), and passes the marks that were set beforehand.", "check_of_the_search": "Of 139 random reactions that were searched again, with 2.5 times the effort and other random starts, 0 of 263 species and 2 of 32 saddles came out over 4 kJ/mol lower. The largest fall in a barrier was 41 kJ/mol (13%). The reaction enthalpies moved by a mean of 0.1 kJ/mol (0.04%). That leaves out 1 whose repeat hadn't ended.", "products_less_reactants": {"enthalpy_at_298_K_kJ_per_mol": {"ωB97M-V": 295.3, "PBE0-D3(BJ)": 269.4, "r²SCAN-D4": 262.2, "ωB97M(2)": 282.0, "CCSD(T)": 294.1}, "agreement": "The 5 values agree on its sign. They span 33 kJ/mol, or 11% of ωB97M-V's.", "its_parts_kJ_per_mol": {"ωB97M-V electronic energy": 303.9, "spin–orbit shift": 0.0, "PBE0-D3(BJ) zero-point energy": -8.9, "heating to 298 K": 0.3}, "PBE0-D3(BJ)_entropy_at_298_K_J_per_mol_K": 159, "ωB97M-V_Gibbs_energy_at_1_bar_kJ_per_mol": {"298 K": 248, "500 K": 214, "700 K": 180}, "D3(BJ)_dispersion's_part_of_PBE0's_value_kJ_per_mol": 13.0}, "the_broken_bond_in_PBE0-D3(BJ)": {"ligand": "NEtMe", "distances_Å": {"Mg–N": 1.904}, "bond_order": 0.42, "relaxed_force_constant_N_per_m": 252, "ligand's_intrinsic_charge_e": -0.78, "ligand's_Bader_charge_e": -0.84, "electronic_energy_to_part_the_unrelaxed_fragments_kJ_per_mol": 280, "their_relaxation_afterwards_kJ_per_mol": {"the rest": -1, "the ligand": -2}}, "ceilings_on_the_rate": {"method": "A rough ceiling, as no path was searched: the equilibrium constant, times the rate at which the two products would rejoin if every collision of hard spheres 5 Å across did so, and at most kT/h. A barrier to rejoining, a change of spin or the need to line up makes the real rate lower, perhaps by powers of ten. It's the forward rate alone, in the high-pressure limit, so a small molecule at a reactor's pressure can be far slower, and a surface far faster. The rates aren't checked against measurements, and an error of 10 kJ/mol changes one 8-fold at 300 °C. The methods share their entropies, whose error can be tenfold too, and isn't in the spread.", "200 °C": {"log10_of_the_rate_per_s": {"ωB97M-V": -14.3, "PBE0-D3(BJ)": -11.4, "r²SCAN-D4": -10.6, "ωB97M(2)": -12.8, "CCSD(T)": -14.1}, "spread_across_methods_in_powers_of_ten": 3.7, "in_ωB97M-V": {"set_by": "the products' parting", "ΔH_kJ_per_mol": 294, "log10_of_the_prefactor_of_exp(−ΔH/RT)_per_s": 18.1}}, "300 °C": {"log10_of_the_rate_per_s": {"ωB97M-V": -8.6, "PBE0-D3(BJ)": -6.2, "r²SCAN-D4": -5.6, "ωB97M(2)": -7.4, "CCSD(T)": -8.5}, "spread_across_methods_in_powers_of_ten": 3.0, "in_ωB97M-V": {"set_by": "the products' parting", "ΔH_kJ_per_mol": 293, "log10_of_the_prefactor_of_exp(−ΔH/RT)_per_s": 18.1}}, "400 °C": {"log10_of_the_rate_per_s": {"ωB97M-V": -4.6, "PBE0-D3(BJ)": -2.6, "r²SCAN-D4": -2.0, "ωB97M(2)": -3.6, "CCSD(T)": -4.5}, "spread_across_methods_in_powers_of_ten": 2.6, "in_ωB97M-V": {"set_by": "the products' parting", "ΔH_kJ_per_mol": 291, "log10_of_the_prefactor_of_exp(−ΔH/RT)_per_s": 18.0}}}, "species": [{"species": "MgCp(NEtMe)", "name": "(cyclopentadienyl)(ethylmethylamido)magnesium", "formula": "C8H13MgN", "spin": "singlet", "starts_relaxed": {"by the learned potential": 32, "by DFT, until clearly higher": 1}, "in_PBE0-D3(BJ)": {"bonds_to_the_centre": [{"ligand": "Cp", "count": 1, "binds": "by 5 of its 5 possible donor atoms", "distances_Å": {"Mg–C": [2.312, 2.312, 2.312, 2.313, 2.313]}, "sum_of_those_bonds'_orders": 0.29, "ligand's_intrinsic_charge_e": -0.9}, {"ligand": "NEtMe", "count": 1, "distances_Å": {"Mg–N": 1.904}, "bond_order": 0.42, "relaxed_force_constant_N_per_m": 252, "ligand's_intrinsic_charge_e": -0.78}], "angles_degrees": {"Cp–Mg–N": [175]}, "centre's_charge_e": {"intrinsic": 1.68, "Bader": 1.69}, "dipole_moment_D": 0.94, "highest_filled_level_eV": -5.12, "orbital_gap_eV": 4.74, "zero_point_energy_kJ_per_mol": 506.0, "entropy_at_298_K_J_per_mol_K": 450, "strongest_harmonic_infrared_bands_[cm⁻¹,km/mol]": [[803, 280], [1211, 86], [2912, 199], [2928, 230], [3065, 77]], "atoms_Å": "Mg 0.000 0.000 0.000; C 1.075 2.004 0.423; C -0.046 2.278 -0.396; C 0.150 1.627 -1.637; C 1.391 0.949 -1.584; C 1.962 1.182 -0.310; H 1.234 2.373 1.426; H -0.891 2.894 -0.129; H -0.521 1.657 -2.483; H 1.834 0.373 -2.382; H 2.919 0.816 0.033; C -2.753 -0.313 1.079; C -2.089 -1.674 1.151; N -0.747 -1.627 0.648; C -0.108 -2.911 0.714; H -2.800 0.045 0.043; H -3.776 -0.334 1.457; H -2.202 0.422 1.677; H -2.114 -2.025 2.199; H -2.704 -2.398 0.586; H 0.916 -2.865 0.329; H -0.044 -3.301 1.744; H -0.637 -3.679 0.123"}}, {"species": "MgCp", "name": "(cyclopentadienyl)magnesium", "formula": "C5H5Mg", "spin": "doublet", "⟨S²⟩_in_ωB97M-V": 0.75, "starts_relaxed": {"by the learned potential": 24, "by DFT, until clearly higher": 1}, "in_PBE0-D3(BJ)": {"bonds_to_the_centre": [{"ligand": "Cp", "count": 1, "binds": "by 5 of its 5 possible donor atoms", "distances_Å": {"Mg–C": [2.349, 2.349, 2.351, 2.352, 2.353]}, "sum_of_those_bonds'_orders": 0.27, "ligand's_intrinsic_charge_e": -0.94}], "centre's_charge_e": {"intrinsic": 0.94, "Bader": 0.89}, "centre's_intrinsic_spin_population": 0.94, "dipole_moment_D": 0.46, "highest_filled_level_eV": -4.89, "orbital_gap_eV": 2.96, "zero_point_energy_kJ_per_mol": 219.4, "entropy_at_298_K_J_per_mol_K": 295, "strongest_harmonic_infrared_bands_[cm⁻¹,km/mol]": [[383, 48], [802, 247], [1033, 30], [1156, 8], [1470, 5]], "atoms_Å": "Mg 0.000 0.000 0.000; C -0.815 2.184 -0.316; C 0.221 2.251 0.643; C 1.426 1.867 0.013; C 1.135 1.562 -1.337; C -0.250 1.758 -1.540; H -1.852 2.436 -0.150; H 0.114 2.563 1.672; H 2.402 1.834 0.474; H 1.850 1.255 -2.087; H -0.779 1.628 -2.472"}}, {"species": "NEtMe", "name": "ethylmethylaminyl radical", "formula": "C3H8N", "smiles": "CC[N]C", "spin": "doublet", "⟨S²⟩_in_ωB97M-V": 0.754}], "run_times": ["search over shapes, conformers and spins, with the learned potential OrbMol-v2, 3 runs (11 to 23 atoms): 19 to 144 s each on 4 vCPUs (AMD EPYC, Intel Xeon).", "PBE0-D3(BJ) relaxations and vibrations, in the DFT code (23 atoms): 183 s on 8 vCPUs (AMD EPYC).", "single points in four functionals, with PBE0's charges and bond orders, in the DFT code (23 atoms): 141 s on 8 vCPUs (AMD EPYC).", "PBE0-D3(BJ) relaxations and vibrations, in the DFT code, 2 runs (11 to 12 atoms): 32 to 46 s each on 4 vCPUs (AMD EPYC).", "single points in four functionals, with PBE0's charges and bond orders, in the DFT code, 2 runs (11 to 12 atoms): 47 to 67 s each on 4 vCPUs (AMD EPYC).", "CCSD(T) in a triple-zeta basis, and MP2 in a quadruple-zeta one, in the DFT code (23 atoms): 702 s on 32 vCPUs (Intel Xeon).", "CCSD(T) in a triple-zeta basis, and MP2 in a quadruple-zeta one, in the DFT code (11 atoms): 84 s on 16 vCPUs (AMD EPYC).", "CCSD(T) in a triple-zeta basis, and MP2 in a quadruple-zeta one, in the DFT code (12 atoms): 94 s on 8 vCPUs (AMD EPYC).", "PBE0-D3(BJ) single points of the two unrelaxed fragments, in the DFT code (11 atoms): 6 s on 8 vCPUs (AMD EPYC)."]}